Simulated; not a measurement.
{"formula": "BaPd2Al2", "space_group": "I4/mmm", "property": "plasma frequency and Fermi velocity", "method": {"name": "r²SCAN", "program": "The DFT code and BoltzTraP2 26.3.1", "known_error": "In our tests on 28 metals, its plasma frequencies missed the measured ones by 13% in the median and were mostly too high, most of all in the magnets Fe and FeSn, at 1.7 and 2.6 times the measured."}, "notes": ["BoltzTraP2 interpolated the bands from 180 irreducible k-points. The sums over the Fermi surface are at 300 K, without spin–orbit coupling. The plasma frequency is Drude's, unscreened. All electrons are taken to have one mean free path λ, which isn't calculated. Correlations that make electrons heavier are left out."], "values": {"plasma_frequency_eV": 5.25, "rms_fermi_velocity_1e5_m_per_s": 7.1, "resistivity_times_mean_free_path_1e-16_ohm_m2": 13.0, "lowest_plasma_frequency_eV": 3.49, "highest_plasma_frequency_eV": 5.94, "resistivity_times_mean_free_path_along_best_axis_1e-16_ohm_m2": 10.3, "resistivity_times_mean_free_path_along_worst_axis_1e-16_ohm_m2": 27.1}, "structure": {"cell": {"a": 4.24, "c": 12.21}, "sites": [["Ba", "2a", 0, 0, 0], ["Pd", "4e", 0, 0, 0.3631], ["Al", "4d", 0, 0.5, 0.25]], "relaxed_in": "r²SCAN", "starting_structure": "a calculated one from the Alexandria database"}, "ground_state": {"method": "r²SCAN", "program": "dft", "energy_above_hull_meV_per_atom": 64, "magnetic_order": "none"}, "notes_on_the_results": {"notes": ["The plasma frequency is 5.94 eV in the ab plane and 3.49 along c, with a root mean square of 5.25. On their own k-mesh, these sums have 0.46 states per eV and atom at the Fermi level.", "The resistivity times λ is 10.3 × 10⁻¹⁶ Ω m² in the ab plane and 27.1 along c, with a harmonic mean of 13.0."]}, "run_times": {"this_property": ["r²SCAN single point with band energies, 3 runs (5 atoms, 400 k-points): from 20 s (bands at 87 k-points) to 29 s (bands at 320 k-points) on 4 vCPUs (AMD EPYC), summing to 77 s.", "BoltzTraP2, band interpolation and Boltzmann transport, 2 runs (5 atoms, 5 bands): 10 s (180 irreducible k-points) and 11 s (87 irreducible k-points) on 4 vCPUs (AMD EPYC).", "Together these used 6.5 vCPU-minutes."]}}